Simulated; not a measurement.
{"formula": "Sc3FeCo2", "space_group": "P4/mmm", "property": "orbital make-up of the electronic states", "method": {"name": "r²SCAN, with Löwdin's projections of the states", "program": "our DFT code", "known_error": "In our tests on 61 crystals, our DFT code and VASP agreed within 0.05 eV on a centre and 1 point on a share nine times in ten, but another choice of orbitals often changes a share by 10 to 60% of itself, and typically moves a centre by 0.1 eV, or by 0.3 for an early metal's d and 0.7 for a metal's p."}, "notes": ["Our DFT code projects the states on free atoms' orbitals, made orthogonal by Löwdin's method, and our own script averages over energy, so counts and shares are approximate.", "A shell's centre is the mean energy of the middle 80% of its filled states, over all its element's atoms, and its marks are the means around their 10% and 90% points. Its count includes its share of the bonds, so a formally empty shell has one too.", "Energies are from the Fermi level, and states are counted down to −12 eV, or −17 for Sc 3d. A shell may have gaps between its marks, so its centre is a mean and needn't be a level. Weight in a distant band can pull a mark far out, and the centre too.", "Densities of states are of both spins, and are converged to about 5%, except beside narrow peaks and in dips. Those at the Fermi level are averaged over about 0.1 eV, so beside a steep edge they take in its tail.", "The rest of the states lies in shells that aren't named, such as most elements' outer s, or in no orbital, as between the atoms. Most metals' empty p shells aren't projected on, so their neighbours' counts and shares take in part of that weight.", "The d shell of Sc is wide enough to take in part of the neighbours' states, so its weight in the filled states and at the Fermi level can be too high.", "The remaining notes are on the crystal's structure and ground state.", "r²SCAN puts the magnetic metals Cr, Fe and Co too low in energy beside many of their compounds, so one that has been made can seem unstable, most of all where that element is among its competing phases.", "r²SCAN can give a metal moments that are too large, or that the real one lacks, and can choose the wrong order."], "structure": {"cell": {"a": 3.134, "c": 9.849}, "sites": [["Sc", "1a", 0, 0, 0], ["Sc", "2g", 0, 0, 0.3175], ["Fe", "1d", 0.5, 0.5, 0.5], ["Co", "2h", 0.5, 0.5, 0.1615]], "relaxed_in": "r²SCAN", "starting_structure": "a calculated one from the Alexandria database"}, "values": {"filled_shells": {"Sc 3d": {"electrons_per_atom": 2.0, "centre_eV": -1.69, "lower_mark_eV": -3.4, "upper_mark_eV": -0.5}, "Fe 3d": {"electrons_per_atom": 6.7, "centre_eV": -2.51, "lower_mark_eV": -3.6, "upper_mark_eV": -0.5}, "Co 3d": {"electrons_per_atom": 7.9, "centre_eV": -1.73, "lower_mark_eV": -2.8, "upper_mark_eV": -0.8}}, "states_at_the_fermi_level_per_eV_per_atom": 0.6, "mean_states_per_eV_per_atom_in_ranges_from_the_fermi_level": {"−1.5 to 0 eV": 1.34, "−0.3 to 0 eV": 0.63, "0 to 0.3 eV": 0.72, "0 to 1.5 eV": 0.54}, "shares_at_the_fermi_level_percent": {"Sc 3d": 33, "Fe 3d": 31, "Co 3d": 10, "the rest": 27}, "states_at_the_fermi_level_per_eV_per_atom_of_its_element": {"Sc 3d": 0.4, "Fe 3d": 1.11, "Co 3d": 0.17}}, "ground_state": {"method": "r²SCAN", "program": "our DFT code", "energy_above_hull_meV_per_atom": 82, "magnetic_order": "ferromagnetic"}, "notes_on_the_results": {"notes": ["Within 1.5 eV of the Fermi level the density of states, per eV and atom and averaged over about 0.1 eV, is highest (2.16) at −0.85 eV. Within 1.5 eV of the Fermi level it is lowest (0.42) at +0.55 eV."]}, "run_times": {"this_property": ["Our DFT code, r²SCAN single point with density of states (6 atoms, 484 k-points, 3,087-point k-mesh for the density of states, spin-polarised): 27 s on 16 vCPUs (AMD EPYC)."]}}